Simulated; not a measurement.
{"formula": "Ta2V4Ga3C3", "space_group": "C2/c", "property": "orbital make-up of the electronic states", "method": {"name": "r²SCAN, with Löwdin's projections of the states", "program": "our DFT code", "known_error": "In our tests on 61 crystals, our DFT code and VASP agreed within 0.05 eV on a centre and 1 point on a share nine times in ten, but another choice of orbitals often changes a share by 10 to 60% of itself, and typically moves a centre by 0.1 eV, or by 0.3 for an early metal's d and 0.7 for a metal's p."}, "notes": ["Our DFT code projects the states on free atoms' orbitals, made orthogonal by Löwdin's method, and our own script averages over energy, so counts and shares are approximate.", "A shell's centre is the mean energy of the middle 80% of its filled states, over all its element's atoms, and its marks are the means around their 10% and 90% points. Its count includes its share of the bonds, so a formally empty shell has one too.", "Energies are from the Fermi level, and states are counted down to −17 eV. A shell may have gaps between its marks, so its centre is a mean and needn't be a level. Weight in a distant band can pull a mark far out, and the centre too.", "Densities of states are of both spins, and are converged to about 5%, except beside narrow peaks and in dips. Those at the Fermi level are averaged over about 0.1 eV, so beside a steep edge they take in its tail.", "The rest of the states lies in shells that aren't named, such as most elements' outer s, or in no orbital, as between the atoms. Most metals' empty p shells aren't projected on, so their neighbours' counts and shares take in part of that weight.", "These states are calculated without spin–orbit coupling, which would split Ta 5d."], "values": {"filled_shells": {"Ta 5d": {"electrons_per_atom": 3.9, "centre_eV": -3.61, "lower_mark_eV": null, "upper_mark_eV": -0.8}, "V 3d": {"electrons_per_atom": 3.9, "centre_eV": -2.66, "lower_mark_eV": -6.6, "upper_mark_eV": -0.4}, "Ga 4s": {"electrons_per_atom": 1.1, "centre_eV": -6.92, "lower_mark_eV": -9.8, "upper_mark_eV": -3.4}, "Ga 4p": {"electrons_per_atom": 2.3, "centre_eV": -3.63, "lower_mark_eV": null, "upper_mark_eV": -1.5}, "C 2p": {"electrons_per_atom": 3.3, "centre_eV": -4.88, "lower_mark_eV": -6.5, "upper_mark_eV": -3.4}}, "states_at_the_fermi_level_per_eV_per_atom": 0.55, "mean_states_per_eV_per_atom_in_ranges_from_the_fermi_level": {"−1.5 to 0 eV": 0.42, "−0.3 to 0 eV": 0.52, "0 to 0.3 eV": 0.51, "0 to 1.5 eV": 0.63}, "shares_at_the_fermi_level_percent": {"V 3d": 72, "Ta 5d": 17, "Ga 4p": 6, "C 2p": 2, "the rest": 3}, "states_at_the_fermi_level_per_eV_per_atom_of_its_element": {"Ta 5d": 0.55, "V 3d": 1.17, "Ga 4s": 0.008, "Ga 4p": 0.14, "C 2p": 0.054}}, "structure": {"cell": {"a": 8.972, "b": 5.183, "c": 13.261, "beta": 103.11}, "sites": [["Ta", "8f", 0.0502, 0.0829, 0.9022], ["V", "8f", 0.1112, 0.416, 0.0831], ["V", "8f", 0.2225, 0.4172, 0.4169], ["Ga", "4e", 0, 0.5338, 0.25], ["Ga", "8f", 0.1914, 0.1078, 0.2503], ["C", "4c", 0.25, 0.25, 0], ["C", "8f", 0.0841, 0.2525, 0.5]], "relaxed_in": "r²SCAN", "starting_structure": "a calculated one from the Open Quantum Materials Database"}, "ground_state": {"method": "r²SCAN", "program": "our DFT code", "energy_above_hull_meV_per_atom": 0, "magnetic_order": "none"}, "notes_on_the_results": {"notes": ["Part of Ta 5d lies far down, among the s bands, which pull its lower mark down to −8.8 eV, so that isn't given as a value.", "Part of Ga 4p lies far down, among the s bands, which pull its lower mark down to −8.3 eV, so that isn't given as a value.", "Within 1.5 eV of the Fermi level the density of states, per eV and atom and averaged over about 0.1 eV, is highest (0.85) at +0.65 eV. Within 1.5 eV of the Fermi level it is lowest (0.32) at −0.65 eV."]}, "run_times": {"this_property": ["Our DFT code, r²SCAN single point with density of states (24 atoms, 8×8×8 k-mesh, 15×15×15 k-mesh for the density of states): 4.4 min on 16 vCPUs (AMD EPYC)."]}}